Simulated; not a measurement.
{"formula": "Ba5Cr3O13", "space_group": "P2_1", "property": "Bader charges", "method": {"name": "r²SCAN+U (U = 1 eV on Cr), with Bader's analysis of the density", "program": "our DFT code", "known_error": "In our tests on over 100 crystals, our DFT code's and VASP's mean charges of an element differed by 0.01 e in the median, and by about 0.3 e at most, in perchlorates, where our DFT code's match a calculation with all the electrons."}, "notes": ["Sites are numbered by element in the order of the structure's list, and are given only where an element's atoms differ by 0.05 e or more.", "A Bader charge is not an oxidation state: in a salt it's usually smaller, and in an alloy it also counts how the atoms share the space.", "Our own script averages the atoms' charges, and gives any maximum of the density on a bond between two like atoms of a non-metal or metalloid to those atoms.", "The remaining notes are on the crystal's structure and ground state.", "r²SCAN+U can choose the wrong magnetic order, or give one to a crystal that really has none."], "caution": "The crystal's structure or ground state is in some doubt; see the notes after the results.", "structure": {"cell": {"a": 10.383, "b": 7.91, "c": 10.373, "beta": 119.63}, "sites": [["Ba", "2a", 0.012, 0.0001, 0.2397], ["Ba", "2a", 0.2246, 0, 0.9778], ["Ba", "2a", 0.2308, 0.5027, 0.2138], ["Ba", "2a", 0.3265, 0.2509, 0.6705], ["Ba", "2a", 0.3273, 0.7537, 0.6729], ["Cr", "2a", 0.0395, 0.4993, 0.4076], ["Cr", "2a", 0.375, 0.4991, 0.9666], ["Cr", "2a", 0.4087, 0.0017, 0.3727], ["O", "2a", 0.0054, 0.9755, 0.003], ["O", "2a", 0.0926, 0.6727, 0.3497], ["O", "2a", 0.1037, 0.3252, 0.3631], ["O", "2a", 0.1297, 0.5011, 0.5959], ["O", "2a", 0.1492, 0.0006, 0.6703], ["O", "2a", 0.2637, 0.6724, 0.9139], ["O", "2a", 0.2662, 0.325, 0.9065], ["O", "2a", 0.3362, 0.9996, 0.483], ["O", "2a", 0.3519, 0.1689, 0.2649], ["O", "2a", 0.359, 0.8321, 0.2682], ["O", "2a", 0.4093, 0.5059, 0.5309], ["O", "2a", 0.4669, 0.5004, 0.8689], ["O", "2a", 0.4851, 0.5016, 0.1545]], "relaxed_in": "r²SCAN+U (U = 1 eV on Cr)", "starting_structure": "a calculated one from the Alexandria database"}, "values": {"mean_charges_e": {"Ba": 1.62, "Cr": 2.1, "O": -1.11}, "charges_of_unlike_sites_e": {"Cr1": 2.06, "Cr2": 2.06, "Cr3": 2.17, "O1": -1.41, "O2": -1.11, "O3": -1.1, "O4": -1.13, "O5": -1.17, "O6": -1.12, "O7": -1.11, "O8": -1.02, "O9": -0.97, "O10": -0.97, "O11": -0.99, "O12": -1.13, "O13": -1.16}, "mean_basin_volumes_Å3": {"Ba": 24.9, "Cr": 7.5, "O": 17.2}}, "ground_state": {"method": "r²SCAN+U", "program": "our DFT code", "energy_above_hull_meV_per_atom": 5, "magnetic_order": "ferromagnetic", "kind_of_order_is_decided_in_this_method": false}, "notes_on_the_results": {"notes": ["The remaining notes are on the crystal's structure and ground state.", "The magnetic order is undecided, since the lowest states are too close to rank with confidence.", "In our tests on oxides of tetravalent or pentavalent Cr, so narrow a gap in r²SCAN with a U was typically a quarter of HSE06's. So it may be several times too narrow, though the only one that we could set against measurement was too wide."]}, "run_times": {"this_property": ["Our DFT code, r²SCAN+U single point with Bader charges (42 atoms, 60 k-points, spin-polarised): 3.6 min on 16 vCPUs (AMD EPYC)."]}}